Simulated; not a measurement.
{"formula": "C14H14Cl4O", "space_group": "P-1", "property": "spin–orbit splittings at the band edges", "method": {"name": "r²SCAN with spin–orbit coupling", "program": "dft", "known_error": "In our tests on 11 semiconductors with no atom heavier than tellurium, r²SCAN's split-off energies were typically 5% under the measured ones (in Carrier and Wei, arXiv:cond-mat/0403409), while its gaps are usually too narrow, and its spin splittings have had only one test against measurement (Sakano et al., arXiv:1205.3005)."}, "notes": ["The bands, and so the gap, were made self-consistent with spin–orbit coupling, with no atom moved.", "The crystal has an inversion, which with time reversal keeps every level twofold, so no band's spins are split.", "Coordinates of k are in the reciprocal axes of the conventional cell.", "The remaining notes are on the crystal's structure and ground state.", "In a crystal of molecules, the gap in r²SCAN+rVV10 was typically 35 to 45% narrower than by G₀W₀ in our tests."], "structure": {"cell": {"a": 6.428, "b": 8.648, "c": 11.657, "alpha": 89.19, "beta": 85.07, "gamma": 89.35}, "sites": [["C", "2i", 0.0166, 0.4829, 0.1987], ["C", "2i", 0.0463, 0.1779, 0.2287], ["C", "2i", 0.0588, 0.4477, 0.3223], ["C", "2i", 0.0768, 0.2658, 0.3424], ["C", "2i", 0.2152, 0.4698, 0.1203], ["C", "2i", 0.2589, 0.1786, 0.1569], ["C", "2i", 0.282, 0.5098, 0.3344], ["C", "2i", 0.3092, 0.2375, 0.3676], ["C", "2i", 0.3251, 0.6254, 0.134], ["C", "2i", 0.3314, 0.6563, 0.2635], ["C", "2i", 0.3556, 0.3398, 0.1636], ["C", "2i", 0.3947, 0.0778, 0.3361], ["C", "2i", 0.407, 0.0605, 0.2047], ["C", "2i", 0.408, 0.3684, 0.2921], ["H", "2i", 0.0636, 0.5021, 0.6188], ["H", "2i", 0.0733, 0.7641, 0.8174], ["H", "2i", 0.1823, 0.4521, 0.0312], ["H", "2i", 0.2179, 0.7458, 0.292], ["H", "2i", 0.2428, 0.718, 0.0911], ["H", "2i", 0.3033, 0.5308, 0.4245], ["H", "2i", 0.294, -0.0094, 0.3798], ["H", "2i", 0.3668, 0.9441, 0.1811], ["H", "2i", 0.4242, 0.6225, 0.702], ["H", "2i", 0.4357, 0.9171, 0.8347], ["H", "2i", 0.4853, 0.6975, 0.2808], ["H", "2i", 0.4833, 0.6167, 0.0919], ["H", "2i", 0.4511, 0.936, 0.6327], ["H", "2i", 0.5018, 0.3389, 0.1083], ["O", "2i", 0.1516, 0.4742, 0.831], ["Cl", "2i", 0.0495, 0.0155, 0.751], ["Cl", "2i", 0.1122, 0.7926, 0.5456], ["Cl", "2i", 0.2203, 0.1346, 0.0096], ["Cl", "2i", 0.3447, 0.2669, 0.5178]], "relaxed_in": "r²SCAN+rVV10", "starting_structure": "a measured one from the Crystallography Open Database"}, "values": {"r²SCAN_gap_without_the_coupling_eV": 3.73, "r²SCAN_gap_with_the_coupling_eV": 3.73, "valence_top_at": "Γ", "conduction_bottom_at": "zone-boundary point k = (0.5, 0.5, 0)", "valence_spin_splitting_meV": 0, "valence_spin_splitting_coefficient_α_eV_Å": 0, "conduction_spin_splitting_meV": 0, "conduction_spin_splitting_coefficient_α_eV_Å": 0}, "ground_state": {"method": "r²SCAN+rVV10", "program": "dft", "energy_above_hull_meV_per_atom": 161, "magnetic_order": "none"}, "notes_on_the_results": {"notes": ["Without the coupling, neither edge is a threefold level that lies clear of the other bands, so no split-off energy is given."]}, "run_times": {"this_property": ["r²SCAN single point, 2 runs (66 atoms): 16 s (18 k-points) and 26 s (72 k-points) on 16 vCPUs (Intel Xeon).", "r²SCAN single point with band energies, 2 runs (66 atoms, 18 k-points): 35 s (bands at 30 k-points) and 56 s (bands at 95 k-points) on 16 vCPUs (Intel Xeon).", "r²SCAN+SOC single point with band energies (66 atoms, 18 k-points, with a search for the band edges over many further k-points): 42 s on 16 vCPUs (Intel Xeon).", "Together these used 47 vCPU-minutes."]}}